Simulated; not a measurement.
{"formula": "Sc3ZnAl3", "space_group": "Imm2", "property": "a calculation that gave no result", "of": {"calculation": "magnetocrystalline anisotropy", "settings": {"functional": "r2SCAN", "self-consistent": false}}, "method": {"name": "magnetocrystalline anisotropy, for the crystal as relaxed in r²SCAN", "program": "dft"}, "caution": "The crystal's structure or ground state is in some doubt; see the notes after the results.", "structure": {"cell": {"a": 3.279, "b": 4.355, "c": 18.683}, "sites": [["Sc", "2a", 0, 0, 0], ["Sc", "2a", 0, 0, 0.3975], ["Sc", "2b", 0, 0.5, 0.198], ["Zn", "2b", 0, 0.5, 0.6298], ["Al", "2a", 0, 0, 0.5585], ["Al", "2a", 0, 0, 0.8396], ["Al", "2b", 0, 0.5, 0.7635]], "relaxed_in": "r²SCAN", "starting_structure": "a calculated one from the Alexandria database"}, "ground_state": {"method": "r²SCAN", "program": "dft", "energy_above_hull_meV_per_atom": 29, "magnetic_order": "ferromagnetic", "kind_of_order_is_decided_in_this_method": false}, "notes_on_the_results": {"notes": ["The anisotropy is not settled, since the spins' response to spin–orbit coupling could not be solved.", "The remaining notes are on the crystal's structure and ground state.", "The magnetic order is undecided, since the lowest states are too close to rank with confidence. DFT often gives a metal weak moments that the real one lacks, so this one's may not be real."]}, "run_times": {"this_calculation": ["r²SCAN single point with force-theorem magnetic anisotropy, stopped by an error (7 atoms, 288 k-points, spin-polarised): 36 s on 16 vCPUs (AMD EPYC)."]}}